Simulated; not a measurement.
{"formula": "W2CrAl", "space_group": "Immm", "property": "relaxed structure and formation energy", "method": {"name": "r²SCAN", "program": "our DFT code", "known_error": "On magnetic metals in our tests, it missed measured formation enthalpies by 0.08 eV per atom and volumes by 2% on average. Its competing phases and elements may have used any of our builds. Put on one zero, their energies agreed within 0.13 meV per atom in nine of ten, but about one magnetic run in fifty ended in another state."}, "notes": ["A learned potential took the relaxation's first steps, and DFT finished it. No distortion of lower symmetry was looked for, except any that an order of spins or orbitals brings, so the crystal may be unstable against one.", "The values with spin–orbit coupling rest on a further run, with no atom moved and the spins started along c. All the others leave it out. In our tests on six compounds, our DFT code and VASP differed by 0.01 eV per atom on average in the coupling's effect on the formation energy.", "The hull is built from a list of measured and predicted phases of these elements, in the same method. Most of those were relaxed by a learned potential and then loosely by DFT, which in a few left the potential's cell as it was.", "In our tests the cohesive energies of 22 transition metals missed by 0.4 eV per atom on average, and a compound carries its elements' errors in proportion.", "The states at the Fermi level are averaged over about 0.1 eV.", "The formation energy is relative to bcc W, antiferromagnetic bcc Cr and fcc Al.", "Our list of phases has no other structure of this formula, so none was compared.", "r²SCAN puts the magnetic metals Cr, Fe and Co too low in energy beside many of their compounds, so one that has been made can seem unstable, most of all where that element is among its competing phases. In our tests, the formation energies of CoSb, Co₂P, Zr₂Co, HfCo₂, FeGe, FeSi and Cr₃Si lay about 0.1 to 0.2 eV per atom above measured ones, but those of Pt's alloys with Cr or Fe (CrPt₃, FePt, FePt₃ and Fe₃Pt) lay about as far below.", "r²SCAN can give a metal moments that are too large, or that the real one lacks, and can choose the wrong order."], "structure": {"cell": {"a": 3.144, "b": 4.322, "c": 8.655}, "sites": [["W", "4i", 0, 0, 0.2412], ["Cr", "2b", 0, 0.5, 0.5], ["Al", "2d", 0.5, 0, 0.5]], "relaxed_in": "r²SCAN", "before_relaxation": {"source": "a calculated one from the Alexandria database", "space_group": "Immm", "cell": {"a": 3.128, "b": 4.359, "c": 8.673}, "sites": [["W", "4i", 0, 0, 0.2378], ["Cr", "2b", 0, 0.5, 0.5], ["Al", "2d", 0.5, 0, 0.5]]}}, "values": {"formation_energy_eV_per_atom": -0.011, "energy_above_hull_meV_per_atom": 104, "cohesive_energy_eV_per_atom": 5.76, "band_gap_eV": 0.0, "states_at_fermi_level_per_eV_per_atom": 0.26, "unenhanced_sommerfeld_coefficient_mJ_per_K2_per_mol_of_atoms": 0.62, "density_g_per_cm3": 12.61, "volume_Å3_per_atom": 14.7, "magnetic_order": "antiferromagnetic", "kind_of_order_is_decided_in_this_method": true, "net_moment_μB_per_formula_unit": 0.0, "formation_energy_with_spin_orbit_eV_per_atom": -0.001, "band_gap_with_spin_orbit_eV": 0.0, "states_at_fermi_level_with_spin_orbit_per_eV_per_atom": 0.25, "dimensions_of_bonding": 3, "is_polar": false, "nearest_neighbours_Å": {"W–Cr": 2.61, "Cr–Al": 2.67}, "neighbours": {"W": "4 Cr (2 at 2.61 and 2 at 3.11 Å), 6 W (4 at 2.68 and 2 at 3.14 Å) and 4 Al (2 at 2.74 and 2 at 3.00 Å)", "Cr": "8 W (4 at 2.61 and 4 at 3.11 Å) and 4 Al at 2.67 Å", "Al": "4 Cr at 2.67 Å, 8 W (4 at 2.74 and 4 at 3.00 Å) and 2 Al at 3.14 Å"}, "shortest_distances_of_other_pairs_Å": {"Cr–Cr": 3.14}, "lowest_mixture_of_other_formulas": [{"formula": "CrAl", "space_group": "Pm-3m", "share_of_atoms": 0.5, "formation_energy_eV_per_atom": -0.232, "structure_is_by_analogy": true}, {"formula": "W", "share_of_atoms": 0.5}], "energy_above_that_mixture_meV_per_atom": 104}, "notes_on_the_results": {"notes": ["Its electrons could fill whole bands, but these overlap the next by at least 0.71 eV."]}, "run_times": {"relaxation_and_ground_state": ["The learned potential PET-OMat, first guess at the structure, which DFT may not use (4 atoms): 8 s on 4 vCPUs (Intel Xeon).", "Our DFT code, r²SCAN single point, 10 runs: from 11 s (4 atoms, 960 k-points, light settings) to 28 s (8 atoms, 480 k-points, spin-polarised, light settings) on 4 vCPUs (Intel Xeon), summing to 3.0 min.", "Our DFT code, r²SCAN single point, 9 runs (spin-polarised): from 5 s (8 atoms, 480 k-points, light settings) to 62 s (16 atoms, 256 k-points, light settings) on 16 vCPUs, summing to 3.3 min.", "Our DFT code, r²SCAN relaxation, 4 runs (spin-polarised): from 7 s (8 atoms, 324 k-points, 6 steps) to 52 s (4 atoms, 3,888 k-points, 6 steps) on 16 vCPUs, summing to 78 s.", "Our DFT code, r²SCAN single point with band energies, 5 runs (8 atoms, 704 k-points, spin-polarised): from 5 s (bands at 17 k-points) to 19 s (bands at 503 k-points) on 16 vCPUs (AMD EPYC), summing to 50 s.", "Our DFT code, r²SCAN single point with density of states (8 atoms, 216 k-points, 1,728-point k-mesh for the density of states, spin-polarised): 10 s on 16 vCPUs (Intel Xeon).", "Our DFT code, r²SCAN+SOC single point with density of states (8 atoms, 216 k-points, 1,728-point k-mesh for the density of states): 1.9 min on 16 vCPUs (Intel Xeon).", "Together these used 2.2 vCPU-hours."]}}